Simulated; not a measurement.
{"formula": "Ba2UPuO6", "space_group": "I4/m", "property": "band gap", "method": {"name": "HSE06, without phonons or spin–orbit coupling", "program": "dft", "known_error": "We have no test on such magnets, and in our tests on four magnetic dioxides of actinides HSE06 missed the measured gap by 0.3 eV on average."}, "notes": ["The least direct gap is taken within one spin.", "HSE06 with spin–orbit coupling isn't set up here for magnets.", "Spin–orbit coupling, which is left out, splits a partly filled f shell, and may change this gap markedly.", "Coordinates of k are in the reciprocal axes of the conventional cell.", "The remaining notes are on the crystal's structure and ground state.", "A partly filled 5f shell has several states in r²SCAN, and a calculation can end in one that is up to 0.1 eV per atom above the lowest, with another gap and another ranking of the magnetic orders.", "The ground state's moments on uranium and plutonium are the spins alone, without the orbital moments that spin–orbit coupling brings. The real moments on uranium and plutonium, and their order, may be quite different, or they may vanish.", "r²SCAN puts the filled 5f levels of plutonium too high and the empty ones too low, so the real gap may be much wider than r²SCAN's, as it was by 1.5 to 2 eV in our tests of three dioxides.", "The ground state's two gaps alone don't show whether spin–orbit coupling has inverted the bands.", "r²SCAN+U can choose the wrong magnetic order, or give one to a crystal that really has none."], "caution": "The crystal's structure or ground state is in some doubt; see the notes after the results.", "values": {"band_gap_eV": 2.35, "gap_type": "indirect", "valence_top_at": "zone-boundary point k = (0.5, 0.5, 0)", "conduction_bottom_at": "zone-boundary point k = (0.5, 0, 0.5)", "least_direct_gap_eV": 2.49, "least_direct_gap_at": "zone-boundary point k = (0.5, 0, 0.5)", "band_gap_with_spin_orbit_eV": null, "sizes_of_the_largest_moments_within_atomic_spheres_μB": {"Pu": 4.33, "U": 0.92}}, "structure": {"cell": {"a": 6.189, "c": 8.942}, "sites": [["Ba", "4d", 0, 0.5, 0.25], ["U", "2a", 0, 0, 0], ["Pu", "2b", 0, 0, 0.5], ["O", "4e", 0, 0, 0.2422], ["O", "8h", 0.1795, 0.3002, 0]], "relaxed_in": "r²SCAN+U (U = 1 eV on uranium)", "starting_structure": "a calculated one from the Alexandria database"}, "ground_state": {"method": "r²SCAN+U", "program": "dft", "energy_above_hull_meV_per_atom": 0, "band_gap_eV": 0.74, "band_gap_with_spin_orbit_eV": 0.43, "magnetic_order": "ferromagnetic", "kind_of_order_is_decided_in_this_method": false}, "notes_on_the_results": {"notes": ["Both edges belong to the majority spin.", "The remaining notes are on the crystal's structure and ground state.", "One compound that might be among its lowest competing phases, Ba₁₇U₁₁O₄₂ (from the Materials Project, space group P-1, with 70 atoms in its primitive cell), went uncalculated, so the energy above the hull may be too low.", "Learned potentials relaxed some other structures of this formula and put them higher, and DFT didn't calculate them, so one may still be lower.", "A distortion to a lower symmetry strains the crystal by up to 0.2% and shifts atoms by up to 0.01 Å, which is averaged out in the structure that is given."]}, "run_times": {"this_property": ["HSE06 single point with band energies, 2 runs (10 atoms, 48 k-points, bands at 6 k-points, spin-polarised): 2.6 to 3.4 min each on 16 vCPUs (AMD EPYC).", "PBEsol+U single point, 2 runs (10 atoms, 16 k-points, spin-polarised): 18 to 31 s each on 4 vCPUs (Intel Xeon).", "PBEsol+U search for the lowest filling of the orbitals (10 atoms, 16 k-points, spin-polarised, light settings): 2.7 min on 4 vCPUs (Intel Xeon).", "Together these used 1.8 vCPU-hours."]}}